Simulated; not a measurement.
{"formula": "SrF2", "space_group": "Fm-3m", "property": "the gap and the moments in a hybrid functional", "method": {"name": "a hybrid functional, starting from the crystal as relaxed in r²SCAN", "program": "dft", "settings": {"hybrid": "B3LYP"}, "run_in": "B3LYP", "as_run": ["The DFT code calculated the crystal as relaxed in r²SCAN, with no atom moved, in B3LYP, which has 20% exact exchange at every range, with parameters fitted to molecules."], "in_general": "Bands and any moments are made self-consistent in the hybrid from the ground state's magnetic order, with atoms held and without spin–orbit coupling. The less a crystal screens, the more exact exchange it needs. In our tests against 125 nonmagnetic solids' measured gaps, HSE06 was mostly nearer where PBE0 gave under 5 eV, which averaged 0.5 too wide. PBE0 was nearer above. Beyond 6.5 eV both fell short. The DFT code gives the levels and the moments, and our own scripts find the band edges among them."}, "notes": ["The DFT code calculated the crystal as relaxed in r²SCAN, with no atom moved, in B3LYP, which has 20% exact exchange at every range, with parameters fitted to molecules."], "structure": {"cell": {"a": 5.791}, "sites": [["Sr", "4a", 0, 0, 0], ["F", "8c", 0.25, 0.25, 0.25]], "relaxed_in": "r²SCAN", "starting_structure": "a measured one from the Crystallography Open Database"}, "values": {"band_gap_by_B3LYP_in_eV": 9.26}, "notes_on_the_results": {"notes": ["Band gap (B3LYP): 9.26 eV, indirect, from X to Γ. The least direct gap is 9.35 eV, at Γ. r²SCAN's own gap is 7.60 eV, and its least direct gap is 7.70 eV."]}, "run_times": {"this_calculation": ["B3LYP single point with band energies (3 atoms, 5×5×5 k-mesh, bands at 4 k-points): 3 s on 16 vCPUs (AMD EPYC)."]}}